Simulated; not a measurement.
{"material": "amorphous SiO₂/largely crystalline HfO₂ with an oxide layer of 75% Y and 25% Lu", "family": "dipole layers between amorphous silica and largely crystalline hafnia", "design": {"dopant": "Y", "codopant": "Lu", "share": 25}, "added_cations_1e14_per_cm2": {"Lu": 1.81, "Y": 5.44}, "method": "Learned potentials made this structure. NEP89 quenched the two films, and PET-MAD relaxed them, and then, with every mass set to 25 u, melted the middle of the stack at 5000 K, held it at 3200 K for 4.5 ps, cooled it to 1400 K in 9 ps and then to 100 K, and relaxed it. r²SCAN at 500 eV (PAW, Γ point, dipole correction) then relaxed it for up to 12 steps, towards 0.12 eV/Å. Atoms tagged 0 stayed where the potentials put them, and those tagged 2 moved as one body. The undoped stacks' and crystalline oxides' values were calculated beforehand in the DFT code, with the same PAW files. A threshold shift is the vacuum step of a blank, which is the same stack with a layer of HfO₂, less this stack's.", "check_against_measurements": "This method missed its check: for six elements, differences between mean shifts were 0.32 V off, where 0.25 was allowed and predicting no change gives 0.44. That supports a large change's direction, and not its size. The other quantities are unchecked. No measured shift was compared for Lu. Measured with Y alone, in other stacks: −0.14 V for 0.1 nm of its oxide, and −0.22 V for 0.7 nm (Zheng et al., IEEE Transactions on Electron Devices, 2022).", "limits": "There is no silicon channel, gate metal or fixed charge, and the layer was put at the interface by hand. The potentials have no explicit long-range electrostatics. PET-MAD's energies favour large dipoles more than r²SCAN's do, so it probably exaggerates differences between layers. The slab's free faces can set its gap. The melt's height is fixed by an assumed volume for each oxide, which the added thickness mostly repeats.", "note": "This is one small glass. Its step scatters from glass to glass by 0.6 to 1.2 V, depending on the layer, so only the mean of many is a prediction. A state's shares are as the DFT code divides it among the atoms, and another division would give other shares.", "zero_of_the_shifts": "The blank only adds HfO₂ to HfO₂, which should shift nothing, yet its vacuum step lies 0.26 ± 0.05 V from that of the stack with no layer, for an unknown cause. So the zero of these shifts is unsure by about that much, and those from the blank were mostly more negative than the measured ones.", "threshold_shift_of_all_cells_V": {"mean": -0.288, "standard_error": 0.077, "cells": 128, "mean_from_the_stack_with_no_layer": -0.024}, "r2SCAN": {"vacuum_step_hafnia_less_silica_eV": -1.724, "slab_gap_eV": 3.719, "highest_filled_state_shares": {"O": 0.94, "Si": 0.06, "Hf": 0.0, "Y": 0.0, "Lu": 0.0}, "lowest_empty_state_shares": {"O": 0.41, "Si": 0.0, "Hf": 0.59, "Y": 0.0, "Lu": 0.0}, "threshold_shift_V": 0.434, "largest_force_left_eV_per_angstrom": 3.481, "dopants": {"Lu": {"effective_coordination_number": 4.41, "oxygen_bond_angstrom": 2.171, "share_of_its_oxygens_on_Si": 0.56, "share_of_its_oxygens_on_Hf": 0.22}, "Y": {"effective_coordination_number": 5.55, "oxygen_bond_angstrom": 2.265, "share_of_its_oxygens_on_Si": 0.38, "share_of_its_oxygens_on_Hf": 0.66}}, "Si_O_Si_bridges": 42, "oxygens_on_one_Si": 12, "O_O_bonds": 0}, "structure_from_the_learned_potentials": {"cell_angstrom": [10.5, 10.5, 29.0], "elements": "O Si O Si O O O Si Si Si Si O O O O O O O Si O O O O O O O O Si Si O O O Si Si Si Si O O O O O Si O Si Si O O Si O O O Si Si Si O O Si O O O O O O O O O O Si Si O O Si O O O Hf Hf O O O O Hf Hf O O Hf O O O Hf Hf O Hf O O O O O O Hf Hf Hf O Hf Hf O O O O O O O O O Hf Hf Hf O O O O Hf Hf O O O Hf O O Hf O Hf Hf O Hf O O O O Hf O O O O Y Y O O O Y O O O O O O Y O O Y O Lu Lu Y", "tags": "00011100100010000111001100100010110000110000111000011111110011111011111012211122112222122111112111222211121111111112222122222211112121212212222211111111111111111111", "positions_angstrom": [[5.39, 8.342, 5.727], [2.246, 3.444, 5.811], [2.34, 6.485, 7.795], [3.861, 8.003, 10.861], [8.79, 5.021, 10.553], [0.203, 5.828, 13.743], [1.194, 2.421, 5.093], [0.856, 8.887, 6.309], [7.562, 4.287, 11.376], [4.861, 2.137, 6.425], [2.404, 6.354, 6.166], [0.125, 1.775, 7.418], [9.716, 9.415, 10.163], [1.341, 10.381, 5.872], [5.27, 7.155, 8.042], [6.27, 3.005, 6.437], [5.158, 4.375, 8.286], [3.713, 3.317, 10.278], [2.594, 10.195, 12.321], [8.143, 9.886, 14.367], [3.773, 2.955, 5.518], [7.704, 4.504, 8.321], [10.384, 7.993, 15.162], [8.087, 4.574, 12.94], [3.962, 6.274, 5.797], [1.108, 8.76, 7.907], [2.923, 8.136, 9.563], [6.443, 4.4, 7.29], [5.823, 9.786, 6.34], [7.312, 9.922, 5.752], [7.561, 0.212, 10.229], [1.628, 7.661, 5.571], [7.644, 5.351, 14.292], [6.995, 1.453, 11.038], [0.986, 2.712, 8.398], [5.941, 8.342, 8.898], [6.418, 5.698, 6.298], [5.719, 9.681, 7.969], [3.826, 9.312, 11.835], [0.738, 7.313, 10.244], [4.353, 1.982, 7.976], [0.433, 1.247, 5.915], [5.031, 0.62, 5.867], [8.786, 10.09, 6.304], [0.203, 8.587, 11.083], [5.399, 8.187, 10.379], [3.603, 6.682, 11.716], [1.553, 7.498, 8.808], [9.752, 8.802, 6.041], [9.444, 0.815, 5.452], [1.853, 4.984, 5.476], [2.449, 2.47, 10.924], [9.275, 4.998, 8.896], [7.035, 0.636, 14.095], [1.265, 9.685, 11.59], [2.863, 1.26, 11.91], [9.971, 7.241, 13.771], [5.894, 2.138, 10.055], [0.121, 3.906, 9.045], [8.699, 10.322, 7.92], [7.554, 8.294, 9.106], [6.027, 4.636, 11.365], [5.683, 10.354, 14.738], [9.896, 6.274, 8.253], [1.588, 1.914, 9.684], [2.088, 3.343, 7.41], [1.915, 3.68, 11.842], [8.388, 9.66, 9.333], [4.85, 2.986, 9.145], [8.04, 2.704, 11.26], [9.958, 8.065, 12.418], [5.295, 6.881, 6.44], [8.743, 2.641, 18.274], [7.634, 0.783, 23.903], [7.306, 9.533, 22.09], [4.615, 5.952, 19.674], [7.239, 1.106, 18.494], [3.082, 1.208, 16.004], [10.074, 0.788, 23.852], [4.777, 9.539, 21.893], [0.254, 2.874, 14.176], [1.832, 4.469, 18.125], [0.943, 4.283, 22.378], [2.383, 4.282, 23.905], [4.824, 7.787, 23.852], [8.779, 6.033, 23.478], [8.169, 0.372, 16.93], [7.634, 4.283, 23.907], [2.056, 2.533, 22.09], [10.088, 2.402, 19.712], [7.146, 7.568, 18.475], [1.133, 2.568, 18.452], [9.503, 9.705, 16.102], [5.982, 0.868, 20.303], [2.384, 0.782, 23.904], [0.207, 9.263, 17.981], [6.594, 0.892, 12.514], [8.644, 8.001, 19.845], [7.306, 2.534, 22.091], [3.528, 6.032, 23.479], [3.529, 9.531, 23.478], [6.193, 4.284, 22.38], [3.465, 8.075, 19.767], [9.872, 6.251, 19.8], [9.896, 9.596, 19.847], [2.056, 9.533, 22.09], [3.332, 4.197, 19.616], [6.25, 9.548, 18.4], [8.526, 5.938, 18.387], [0.278, 4.38, 20.109], [8.698, 0.676, 19.88], [5.8, 4.343, 20.272], [0.547, 4.265, 16.494], [0.639, 6.311, 18.186], [4.66, 2.606, 19.731], [0.942, 0.783, 22.379], [8.78, 2.533, 23.48], [10.074, 4.288, 23.849], [10.028, 2.54, 21.894], [0.736, 0.676, 20.198], [7.634, 7.783, 23.904], [0.943, 7.783, 22.376], [8.779, 9.533, 23.479], [2.383, 7.781, 23.902], [10.027, 9.542, 21.893], [10.027, 6.042, 21.893], [4.779, 9.664, 19.781], [0.742, 7.844, 20.224], [3.204, 3.971, 16.822], [2.024, 7.884, 18.44], [2.056, 6.032, 22.09], [3.762, 9.886, 15.404], [6.193, 7.783, 22.378], [3.604, 0.738, 19.283], [6.192, 0.782, 22.378], [5.944, 7.638, 20.23], [7.306, 6.032, 22.092], [10.074, 7.788, 23.849], [4.556, 7.945, 15.469], [3.528, 2.532, 23.48], [4.778, 2.539, 21.896], [4.824, 4.287, 23.851], [4.824, 0.784, 23.85], [4.777, 6.042, 21.895], [10.39, 4.076, 12.54], [9.311, 2.558, 15.934], [2.806, 9.205, 17.149], [7.587, 1.975, 14.726], [6.158, 5.858, 14.582], [6.636, 8.22, 14.921], [5.713, 6.232, 17.982], [0.201, 0.744, 16.111], [5.786, 2.394, 18.167], [8.361, 6.865, 14.088], [8.354, 4.636, 15.533], [3.564, 4.48, 14.212], [4.381, 5.692, 15.99], [3.115, 6.258, 17.992], [8.011, 8.035, 16.656], [9.722, 6.044, 16.465], [2.52, 10.007, 13.916], [4.026, 4.789, 12.166], [2.209, 3.091, 15.14], [1.86, 0.664, 17.737]]}, "structure_after_r2SCAN": {"cell_angstrom": [10.5, 10.5, 29.0], "elements": "O Si O Si O O O Si Si Si Si O O O O O O O Si O O O O O O O O Si Si O O O Si Si Si Si O O O O O Si O Si Si O O Si O O O Si Si Si O O Si O O O O O O O O O O Si Si O O Si O O O Hf Hf O O O O Hf Hf O O Hf O O O Hf Hf O Hf O O O O O O Hf Hf Hf O Hf Hf O O O O O O O O O Hf Hf Hf O O O O Hf Hf O O O Hf O O Hf O Hf Hf O Hf O O O O Hf O O O O Y Y O O O Y O O O O O O Y O O Y O Lu Lu Y", "tags": "00011100100010000111001100100010110000110000111000011111110011111011111012211122112222122111112111222211121111111112222122222211112121212212222211111111111111111111", "positions_angstrom": [[5.39, 8.342, 5.727], [2.246, 3.444, 5.811], [2.34, 6.485, 7.795], [3.794, 8.2, 10.862], [8.865, 5.143, 10.415], [0.117, 6.305, 13.277], [1.194, 2.421, 5.093], [0.856, 8.887, 6.309], [7.615, 4.31, 11.091], [4.861, 2.137, 6.425], [2.404, 6.354, 6.166], [0.125, 1.775, 7.418], [9.877, 9.521, 9.952], [1.341, 10.381, 5.872], [5.27, 7.155, 8.042], [6.27, 3.005, 6.437], [5.158, 4.375, 8.286], [3.876, 3.156, 10.379], [2.487, 10.265, 12.419], [7.669, 10.103, 14.024], [3.773, 2.955, 5.518], [7.704, 4.504, 8.321], [9.785, 8.281, 14.922], [7.977, 4.617, 12.684], [3.962, 6.274, 5.797], [1.108, 8.76, 7.907], [2.879, 8.203, 9.558], [6.443, 4.4, 7.29], [5.823, 9.786, 6.34], [7.312, 9.922, 5.752], [7.665, 0.173, 10.352], [1.628, 7.661, 5.571], [7.15, 5.533, 13.745], [7.063, 1.535, 10.884], [0.986, 2.712, 8.398], [5.941, 8.342, 8.898], [6.418, 5.698, 6.298], [5.719, 9.681, 7.969], [3.782, 9.607, 11.723], [0.69, 7.307, 10.242], [4.353, 1.982, 7.976], [0.433, 1.247, 5.915], [5.031, 0.62, 5.867], [8.786, 10.09, 6.304], [0.137, 8.645, 11.008], [5.353, 8.269, 10.384], [3.527, 6.952, 11.817], [1.553, 7.498, 8.808], [9.752, 8.802, 6.041], [9.444, 0.815, 5.452], [1.853, 4.984, 5.476], [2.475, 2.549, 10.96], [9.31, 5.021, 8.766], [6.624, 0.887, 13.915], [1.221, 9.595, 11.71], [2.561, 1.412, 12.137], [9.611, 7.507, 13.488], [6.093, 2.115, 9.754], [0.121, 3.906, 9.045], [8.699, 10.322, 7.92], [7.555, 8.31, 9.172], [6.094, 4.653, 10.931], [5.256, 10.623, 14.444], [9.946, 6.266, 8.098], [1.63, 1.976, 9.712], [2.088, 3.343, 7.41], [2.02, 3.884, 11.732], [8.427, 9.672, 9.335], [4.904, 2.97, 9.116], [8.15, 2.755, 11.025], [9.524, 8.366, 12.147], [5.295, 6.881, 6.44], [7.852, 2.931, 17.567], [6.636, 1.303, 23.247], [6.308, 10.053, 21.434], [3.624, 6.412, 19.076], [6.366, 1.52, 18.018], [2.675, 1.43, 15.802], [9.077, 1.308, 23.196], [3.78, 10.059, 21.238], [0.152, 3.298, 13.805], [0.879, 4.972, 17.365], [-0.054, 4.802, 21.722], [1.386, 4.801, 23.249], [3.827, 8.307, 23.196], [7.782, 6.553, 22.822], [7.814, -0.057, 17.41], [6.636, 4.802, 23.251], [1.059, 3.052, 21.435], [9.148, 2.913, 19.067], [6.133, 8.122, 17.807], [0.102, 3.051, 17.606], [8.917, 10.009, 15.699], [5.053, 1.225, 19.609], [1.386, 1.302, 23.249], [-0.308, 9.674, 17.429], [6.391, 1.278, 12.324], [7.647, 8.526, 19.166], [6.308, 3.054, 21.435], [2.531, 6.552, 22.824], [2.532, 10.051, 22.822], [5.196, 4.804, 21.724], [2.463, 8.304, 19.462], [8.878, 6.759, 19.233], [8.81, 10.178, 19.049], [1.058, 10.053, 21.434], [2.413, 4.621, 18.873], [4.994, 10.04, 17.468], [7.437, 6.388, 17.972], [-0.658, 4.857, 19.48], [7.696, 1.341, 19.554], [4.848, 4.833, 19.659], [-0.556, 4.991, 15.999], [-0.336, 6.814, 17.684], [3.751, 3.084, 19.103], [-0.055, 1.303, 21.723], [7.782, 3.053, 22.824], [9.077, 4.808, 23.193], [9.031, 3.06, 21.238], [-0.246, 1.192, 19.458], [6.637, 8.302, 23.248], [-0.054, 8.303, 21.721], [7.782, 10.052, 22.823], [1.386, 8.301, 23.247], [9.03, 10.062, 21.237], [9.03, 6.562, 21.237], [3.663, 10.068, 19.07], [-0.311, 8.399, 19.641], [2.175, 4.418, 15.96], [1.098, 8.264, 18.046], [1.058, 6.551, 21.434], [3.599, 10.122, 15.59], [5.196, 8.303, 21.723], [2.612, 1.332, 18.904], [5.195, 1.302, 21.722], [4.961, 8.263, 19.535], [6.309, 6.552, 21.436], [9.077, 8.308, 23.193], [4.165, 8.122, 15.126], [2.531, 3.052, 22.824], [3.781, 3.058, 21.24], [3.826, 4.807, 23.195], [3.827, 1.304, 23.195], [3.78, 6.561, 21.239], [10.472, 4.554, 12.133], [9.026, 3.146, 15.458], [2.379, 9.667, 17.257], [7.174, 2.038, 14.864], [5.665, 6.099, 13.554], [6.005, 8.396, 14.019], [4.813, 6.619, 17.452], [-0.524, 1.091, 15.583], [4.932, 2.834, 17.569], [8.016, 6.975, 13.704], [7.382, 4.904, 15.175], [3.794, 4.32, 13.877], [3.826, 5.894, 15.525], [2.201, 6.689, 17.368], [6.972, 8.2, 15.936], [8.544, 6.536, 16.104], [2.451, 10.026, 13.983], [4.246, 5.032, 11.983], [2.228, 2.955, 14.334], [1.072, 1.101, 17.315]]}, "run_times": ["melt and quench of 2 cells with the learned potential PET-MAD, 64 runs (164 atoms): 2,551 to 5,134 s each on 4 vCPUs (AMD EPYC, Intel Xeon).", "r²SCAN relaxation, 128 runs (164 atoms): 140 to 786 s each on 16 vCPUs (AMD EPYC, Intel Xeon).", "HSE06 single point, 4 runs (164 atoms): 558 to 772 s each on 16 vCPUs (AMD EPYC)."]}